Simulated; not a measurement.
{"material": "amorphous Ta₆₅Ni₃₅", "nominal_atomic_percent": {"Ni": 35.0, "Ta": 65.0}, "how_its_cells_were_made": "The learned potential PET-MAD-S 1.6 cooled 6 melts of about 100 atoms (starting temperature 2400 to 2800 K) at 19 to 22 K/ps, with its pressure corrected to DFT's, to 45% of their starting temperature, and then to 300 K in a few ps. VASP, in r²SCAN at one k-point, without spin, then relaxed each glass's atoms and volume at 0 K. So fast a quench leaves more disorder than a real glass has, and the composition may really crystallise or unmix.", "cells": 6, "density": {"method": "The volume that VASP's r²SCAN gave after the learned potential's quench.", "known_error": "Against 31 measured amorphous metals it was 3% high on average, and its root-mean-square error in a change was 9%.", "g_per_cm3": 14.7}, "resistivity": {"method": "Calculated by the Kubo–Greenwood formula, in r²SCAN without spin, by our plane-wave PAW DFT code, at 500 eV on a shifted 3×3×3 mesh. The formula's delta function is broadened to a half-width of 0.1 eV at 1/e of its height. The cells' conductivities are averaged over the axes and then over the cells. The structure is VASP's relaxed one, with no thermal motion, so the temperature enters only by the Fermi function. Spin–orbit coupling, localisation beyond the cell, and a real sample's impurities, voids and surfaces are left out.", "known_error": "It narrowly missed our bar on 93 measured amorphous metals with under 40% of Mn, Fe and Co. It was about 10% low on average, and the root-mean-square error of the logarithm was 26% (32% among films), against 53% for one constant. By a split made afterwards, the 71 that are based on transition metals give 21% against 28%, with 83% of clearly different pairs in the right order, where our bar is 85%. All ten that measure over 300 µΩ cm came out at 0.4 to 0.7 of that. Only one of the 93 held nitrogen, and none was a boride or phosphide of an early transition metal.", "numerical_tests": "In tests on other cells, a 4×4×4 mesh moved seven resistivities by −2 to +7%. In PBEsol, 200 atoms moved three glasses' by about 1%, and raised a better conductor's by 19%. Our own sum on VASP's matrix elements agreed within 3% in three cells, in r²SCAN and PBEsol.", "cautions": ["Some of these results are doubtful; see the notes after them."], "at_300_k_microohm_cm": 159.0, "its_standard_error_over_the_cells": 3.0, "by_cell_microohm_cm": {"1": 169.0, "2": 161.0, "3": 163.0, "4": 167.0, "5": 148.0, "6": 151.0}, "at_other_broadenings_microohm_cm": {"0.05 eV": 163.0, "0.2 eV": 154.0, "0.4 eV": 148.0}, "notes_on_the_results": {"cautions": ["In cells 1, 2, 4 and 6, the program found no broadening at which the conductivity is level at 300 K.", "Among the checked alloys that were calculated at 100 to 200 µΩ cm, one constant did as well as this method (22%), so a small difference from another such alloy may not be real."]}}, "thermal_conductivity": {"method": "The electrons' part is from the same Kubo–Greenwood sums, in r²SCAN without spin, by our plane-wave PAW DFT code. The vibrations' part is by the harmonic theory of Allen and Feldman, in r²SCAN without spin, by our plane-wave PAW DFT code. That relaxed the atoms of cells 1 and 2 again, and found the force constants by perturbation theory, at 500 eV and Γ with the levels smeared by 0.2 eV. They were interpolated to 4×4×4 wavevectors, and the theory's delta function was given a standard deviation of 0.45 to 0.47 meV. The structure is frozen at every temperature. Anharmonicity and the long free paths of sound waves are left out.", "known_error": "It failed our check on 17 totals from laboratories, with a root-mean-square error of the logarithm of 44%, against 42% for a guess from one resistivity for all. Without one paper's three Fe–Sn films, whose values are indirect, those are 27 and 39%. By a split made afterwards, the seven non-magnetic ones, all bulk glasses of Zr or Pd, give 9 and 15%, but are too few to judge by. The electrons' part has the resistivity's error. In five non-magnetic glasses the vibrations' part was 0.4 to 0.8 of what the measured total leaves after the Wiedemann–Franz law. Only room temperature was compared.", "total_at_300_k_w_per_m_k": 5.16, "electrons_part_at_300_k_w_per_m_k": 4.65, "their_lorenz_number_v2_per_k2": 2.47e-08, "vibrations_part_at_300_k_w_per_m_k": 0.51, "total_by_temperature_w_per_m_k": {"100 K": 1.96, "150 K": 2.78, "200 K": 3.58, "250 K": 4.37, "300 K": 5.16, "400 K": 6.75, "500 K": 8.36, "600 K": 9.99}}, "thermopower": {"method": "The same Kubo–Greenwood sums, in r²SCAN without spin, by our plane-wave PAW DFT code.", "known_error": "It isn't converged in the mesh or the broadening, and halving or doubling that flipped its sign in about a third of 270 alloys. In three papers' nine glasses, eight of them based on Ca or Ga, its sign was right, and its root-mean-square error was 4 µV/K, against 6 for guessing zero. It didn't follow their changes with composition.", "at_300_k_microvolt_per_k": 0.6, "its_standard_error_over_the_cells": 1.0, "at_other_broadenings_microvolt_per_k": {"0.05 eV": 2.0, "0.2 eV": 1.0}}, "density_of_states": {"method": "Our sums over the same levels, in r²SCAN without spin, by our plane-wave PAW DFT code, each broadened by exp(−x²/s²) with s = 0.15 eV, and counting both spins.", "known_error": "It wasn't checked against measurements. A measured Sommerfeld coefficient is larger than the bare one, by the electrons' coupling to vibrations and spins.", "at_the_fermi_level_per_ev_and_atom": 0.84, "bare_sommerfeld_coefficient_mj_per_k2_and_mole_of_atoms": 2.0, "by_depth_below_the_fermi_level_per_ev_and_atom": {"0.5 eV": 0.98, "1 eV": 1.14, "1.5 eV": 1.36, "2 eV": 1.61, "2.5 eV": 1.74, "3 eV": 1.74, "3.5 eV": 1.2, "4 eV": 0.88, "4.5 eV": 0.94, "5 eV": 0.53, "5.5 eV": 0.27, "6 eV": 0.21, "6.5 eV": 0.15, "7 eV": 0.1, "7.5 eV": 0.11, "8 eV": 0.06}}, "thermodynamics": {"method": "Our harmonic sums over the modes of cells 1 and 2, in r²SCAN without spin, by our plane-wave PAW DFT code, at constant volume and with no part for electrons or spins.", "known_error": "They weren't checked against measurements. They leave out anharmonicity, expansion, the glass transition and the configurational entropy.", "heat_capacity_j_per_g_k": {"100 K": 0.126, "150 K": 0.151, "200 K": 0.163, "250 K": 0.169, "300 K": 0.172, "400 K": 0.176, "500 K": 0.177, "600 K": 0.178}, "vibrational_entropy_at_300_k_j_per_k_and_mole_of_atoms": 37.3, "zero_point_energy_mev_per_atom": 27.1}, "run_times": ["r²SCAN ground state and Kubo–Greenwood sums in our DFT code, 6 runs (99 to 101 atoms): 285 to 428 s each on 16 vCPUs (AMD EPYC).", "r²SCAN relaxation, perturbation theory and Allen–Feldman sums in our DFT code, 2 runs (99 to 101 atoms): 888 to 1,056 s each on 16 vCPUs (AMD EPYC)."]}